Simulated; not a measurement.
{"molecule": "Cr(CO)2", "what": "The cross section and rate for the ionisation of dicarbonylchromium by electrons, with its polarisability, in the gas", "formula": "C2CrO2", "ligands": {"CO": "carbonyl"}, "about": "Each species is calculated as one molecule in vacuum, in its lowest form found. Molecules are chosen to fill series, and some have never been made.", "series": ["The ions of M(CO)2, in the gas", "The ions of Cr(CO)ₙ, in the gas"], "method": {"structure": "The lowest form found of the neutral, a quintet, from starts that the learned potential OrbMol-v2 proposed. It was relaxed in ωB97X-D3(BJ), in PySCF.", "cross_section": "The binary-encounter-Bethe (BEB) model of Kim and Rudd (Phys. Rev. A 50, 3954), a formula with no fitted constant, on the binding and kinetic energies of Hartree–Fock orbitals from PySCF 2.15.1. Those are in def2-TZVP. The level with the largest share (84%) of the orbital that ωB97X-D3(BJ)'s ion lacks is moved to ωB97M-V's vertical ionisation energy, as is any that lies above that, and the others keep Hartree–Fock's energies, which are often too deep. The rates depend strongly on those levels, so they're rougher than the peak. It's the total over all the ions that a collision gives, but leaves out excitation followed by autoionisation. Orbitals of like energies are listed together. Atoms beyond Ne have that basis uncontracted, and SBKJC core potentials, after Huo and Kim (Chem. Phys. Lett. 319, 576). Ionisation from those cores is left out.", "on_G₀W₀'s_levels": "The same sum, on ωB97X-D3(BJ)'s orbitals in that basis, with their binding energies from PySCF's G₀W₀ (density-fitted, by analytic continuation), and with no level moved. Each estimates a band of the photoelectron spectrum, without spin–orbit coupling, though beyond about 20 eV a real band often breaks up into satellites. Levels that DFT puts deeper than 40 eV only keep DFT's energies, and are marked so. A level's make-up is Löwdin's, in the free atoms' orbitals. Each spin has levels of its own, which only roughly stand for the ion's multiplets.", "dipole_and_polarisability": "ωB97M-V without its VV10 term, in PySCF, with all electrons in x2c-TZVPPall and diffuse functions. The polarisability is the electronic part alone, from the dipole in small static fields."}, "checks_against_measurements": ["On 1 measured peak cross section of a transition metal's compound, BEB on Hartree–Fock's levels is off by 0.30 Å² (2.0%), but that is too few to judge. BEB on G₀W₀'s levels is off by 9.7%.", "The rates, and the cross sections away from the peak, aren't checked.", "On 23 measured first photoelectron bands of transition metals' compounds (mostly closed shells), G₀W₀ is off by a mean of 0.25 eV (2.6%) and at most 0.7 eV, which passes the limit of 5% that was set beforehand. Their deeper levels aren't checked.", "On 16 measured polarisabilities (of hydrides, halides, three metallocenes and OsO4), ωB97M-V is off by a mean of 0.31 Å³ (3.6%), which passes the limit of 6% that was set beforehand, as do its trends. It had no case like this one, so this counts as unchecked."], "doubts": ["Some of these results are doubtful; see the notes after them."], "vertical_ionisation_energy_eV": {"ωB97M-V": 5.69, "PBE0-D3(BJ)": 6.06, "r²SCAN-D4": 6.39, "B2GP-PLYP-D3(BJ)": 5.51, "CCSD(T)": 5.59}, "Hartree–Fock_orbitals_[binding_eV,kinetic_eV,electrons]": [[6.0, 42.5, 1, "moved to the ionisation energy"], [9.1, 80.4, 1], [11.5, 121.8, 2], [12.1, 138.2, 2], [13.3, 54.5, 1], [14.0, 51.4, 3], [14.9, 49.3, 1], [16.3, 55.0, 1], [18.3, 65.0, 1], [18.6, 51.4, 3], [19.3, 53.6, 3], [19.8, 63.2, 1], [23.6, 71.0, 2], [37.5, 76.5, 2], [43.0, 78.3, 2], [53.0, 82.1, 3], [64.3, 83.1, 3], [88.9, 45.1, 1], [98.2, 45.4, 1], [308.4, 436.1, 4], [561.5, 794.4, 4]], "BEB_cross_section_Å²": {"8 eV": 0.472, "10 eV": 0.862, "12 eV": 1.24, "15 eV": 1.98, "20 eV": 3.44, "30 eV": 6.05, "50 eV": 8.43, "70 eV": 9.22, "100 eV": 9.35, "200 eV": 8.02, "500 eV": 5.07, "1000 eV": 3.17}, "its_peak": {"eV": 90, "Å²": 9.38}, "BEB_rate_coefficient_for_Maxwellian_electrons_m³_per_s": {"kT = 2 eV": {"value": 1.1e-15, "with_the_methods'_highest_and_lowest_ionisation_energies": [6.9e-16, 1.2e-15]}, "kT = 3 eV": {"value": 4.3e-15, "with_the_methods'_highest_and_lowest_ionisation_energies": [3.2e-15, 4.7e-15]}, "kT = 5 eV": {"value": 1.7e-14, "with_the_methods'_highest_and_lowest_ionisation_energies": [1.4e-14, 1.8e-14]}, "kT = 10 eV": {"value": 6.8e-14, "with_the_methods'_highest_and_lowest_ionisation_energies": [6.2e-14, 6.9e-14]}}, "on_G₀W₀'s_levels": {"G₀W₀_levels_[binding_eV,kinetic_eV,electrons,make-up]": [[5.6, 59.4, 1, "39% C 2p, 35% Cr 3d"], [7.6, 90.6, 1, "63% Cr 3d, 30% Cr 4s"], [7.9, 111.5, 1, "81% Cr 3d"], [8.3, 137.8, 2, "98% Cr 3d"], [8.4, 117.6, 1, "85% Cr 3d"], [13.4, 50.9, 1, "36% C 2s, 31% C 2p"], [13.7, 50.2, 1, "36% C 2s, 31% C 2p"], [13.7, 52.7, 1, "68% O 2p, 29% C 2p"], [14.4, 53.3, 3, "68% O 2p, 29% C 2p"], [15.5, 49.2, 1, "30% C 2s, 28% C 2p"], [16.0, 53.3, 1, "26% O 2p, 26% C 2s"], [16.7, 54.4, 3, "68% O 2p, 29% C 2p"], [16.9, 55.1, 1, "69% O 2p, 28% C 2p"], [17.4, 66.4, 1, "48% O 2p, 22% C 2s"], [17.8, 66.5, 1, "48% O 2p, 24% C 2s"], [19.7, 70.3, 2, "55% O 2p, 20% O 2s"], [32.9, 77.9, 2, "59% O 2s"], [35.7, 79.4, 2, "57% O 2s"], [48.8, 81.9, 3, "99% Cr 3p", "DFT's"], [53.6, 83.1, 3, "99% Cr 3p", "DFT's"], [78.9, 44.9, 1, "98% Cr 3s", "DFT's"], [83.3, 45.4, 1, "98% Cr 3s", "DFT's"], [282.3, 435.4, 4, "100% C 1s", "DFT's"], [525.0, 793.7, 4, "100% O 1s", "DFT's"]], "BEB_cross_section_Å²": {"8 eV": 0.408, "10 eV": 1.08, "12 eV": 1.72, "15 eV": 2.63, "20 eV": 4.61, "30 eV": 7.67, "50 eV": 10.4, "70 eV": 11.3, "100 eV": 11.4, "200 eV": 9.68, "500 eV": 6.08, "1000 eV": 3.8}, "its_peak": {"eV": 88, "Å²": 11.4}, "BEB_rate_coefficient_for_Maxwellian_electrons_m³_per_s": {"kT = 2 eV": 1.2e-15, "kT = 3 eV": 5.3e-15, "kT = 5 eV": 2.2e-14, "kT = 10 eV": 8.6e-14}, "agreement": "Its first level, at 5.62 eV, is 1% below ωB97M-V's vertical ionisation energy without its spin–orbit shift. Its peak is 22% above that on Hartree–Fock's levels, and its rate at kT = 3 eV is 24% above theirs."}, "in_ωB97M-V": {"dipole_moment_D": 3.32, "mean_polarisability_Å³": "It has no value, since the dipole didn't change linearly with the field."}, "atoms_in_ωB97X-D3(BJ)_Å": "Cr 0.000 0.000 0.000; C 1.884 -0.160 0.684; O 2.946 -0.250 1.071; C -1.853 0.157 -0.673; O -2.940 0.249 -1.068", "notes_on_the_results": {"doubts": ["In ωB97M-V, Cr(CO)2 is a mixture of spins (⟨S²⟩ is 6.55, against 6.00 for a pure quintet), and no energy is corrected for that."]}, "run_times": ["ωB97X-D3(BJ) relaxations of a neutral species, with its vibrations, and its single points in four functionals and with spin–orbit coupling, and its ions at that structure, its Hartree–Fock orbitals and its dipole in small fields, in PySCF (5 atoms): 1,344 s on 4 vCPUs (AMD EPYC).", "ωB97X-D3(BJ) single points of a neutral and its cation, with the neutral's Hartree–Fock orbitals and G0W0 levels, in PySCF (5 atoms): 69 s on 4 vCPUs (AMD EPYC)."]}